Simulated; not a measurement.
{"material": "amorphous SiO₂/largely crystalline HfO₂ with an oxide layer of 50% Po and 50% Ti", "family": "dipole layers between amorphous silica and largely crystalline hafnia", "design": {"dopant": "Po", "codopant": "Ti", "share": 50}, "added_cations_1e14_per_cm2": {"Po": 3.63, "Ti": 3.63}, "method": "Learned potentials made this structure. NEP89 quenched the two films, and PET-MAD relaxed them, and then, with every mass set to 25 u, melted the middle of the stack at 5000 K, held it at 3200 K for 4.5 ps, cooled it to 1400 K in 9 ps and then to 100 K, and relaxed it. r²SCAN at 500 eV (PAW, Γ point, dipole correction) then relaxed it for up to 12 steps, towards 0.12 eV/Å. Atoms tagged 0 stayed where the potentials put them, and those tagged 2 moved as one body. The undoped stacks' and crystalline oxides' values were calculated beforehand in the DFT code, with the same PAW files. A threshold shift is the vacuum step of a blank, which is the same stack with a layer of HfO₂, less this stack's.", "check_against_measurements": "This method missed its check: for six elements, differences between mean shifts were 0.32 V off, where 0.25 was allowed and predicting no change gives 0.44. That supports a large change's direction, and not its size. The other quantities are unchecked. No measured shift was compared for Po. Measured with Ti alone, in other stacks: about +0.25 V for 1 nm of its oxide (Maeng et al., Applied Physics Letters 96, 082905, 2010).", "limits": "There is no silicon channel, gate metal or fixed charge, and the layer was put at the interface by hand. The potentials have no explicit long-range electrostatics. PET-MAD's energies favour large dipoles more than r²SCAN's do, so it probably exaggerates differences between layers. The slab's free faces can set its gap. The melt's height is fixed by an assumed volume for each oxide, which the added thickness mostly repeats.", "note": "This is one small glass. Its step scatters from glass to glass by 0.6 to 1.2 V, depending on the layer, so only the mean of many is a prediction. A state's shares are as the DFT code divides it among the atoms, and another division would give other shares.", "zero_of_the_shifts": "The blank only adds HfO₂ to HfO₂, which should shift nothing, yet its vacuum step lies 0.26 ± 0.05 V from that of the stack with no layer, for an unknown cause. So the zero of these shifts is unsure by about that much, and those from the blank were mostly more negative than the measured ones.", "threshold_shift_of_all_cells_V": {"mean": -0.823, "standard_error": 0.069, "cells": 125, "mean_from_the_stack_with_no_layer": -0.55}, "r2SCAN": {"vacuum_step_hafnia_less_silica_eV": -0.868, "slab_gap_eV": 2.595, "highest_filled_state_shares": {"O": 0.94, "Si": 0.0, "Hf": 0.02, "Ti": 0.01, "Po": 0.02}, "lowest_empty_state_shares": {"O": 0.42, "Si": 0.0, "Hf": 0.03, "Ti": 0.11, "Po": 0.43}, "threshold_shift_V": -0.399, "largest_force_left_eV_per_angstrom": 0.11, "dopants": {"Po": {"effective_coordination_number": 3.51, "oxygen_bond_angstrom": 2.07, "share_of_its_oxygens_on_Si": 0.29, "share_of_its_oxygens_on_Hf": 0.64}, "Ti": {"effective_coordination_number": 4.93, "oxygen_bond_angstrom": 1.929, "share_of_its_oxygens_on_Si": 0.1, "share_of_its_oxygens_on_Hf": 1.0}}, "Si_O_Si_bridges": 44, "oxygens_on_one_Si": 8, "O_O_bonds": 0}, "structure_from_the_learned_potentials": {"cell_angstrom": [10.5, 10.5, 29.0], "elements": "O O Si O O O O O O Si Si O Si Si Si O O O Si O O O Si O O O Si Si O O Si O O O Si O Si O O Si O O O O O Si O Si O Si Si O O Si Si Si O O O O O Si O O O O Si Si O O O O Hf O O Hf Hf O O Hf O O O Hf O O O O O O O O O Hf O O O Hf Hf O O Hf O Hf O O Hf O Hf O Hf O O O Hf O Hf Hf O O O O O Hf Hf O Hf Hf Hf Hf O O O O O O Hf O O O O Hf O O O O O O O Ti Ti O O O O Ti O O O O Po Po Po O O Po O Ti", "tags": "011110111000001011111011111000010110111000100010011000110110111011010101211221211111222112112222112221111222212121111222221121121111112211222222111111111111111111111111", "positions_angstrom": [[4.499, 5.243, 7.902], [2.108, 2.686, 9.438], [5.688, 6.175, 13.573], [9.256, 9.315, 11.278], [0.372, 7.781, 14.381], [5.368, 9.921, 7.732], [2.113, 2.191, 20.11], [1.16, 9.466, 10.223], [10.028, 7.639, 9.38], [0.792, 3.009, 8.553], [7.914, 2.068, 6.278], [8.447, 5.785, 8.412], [2.76, 0.124, 5.538], [0.438, 2.083, 5.768], [8.51, 7.169, 9.188], [2.792, 8.955, 5.124], [3.041, 9.074, 12.087], [7.492, 8.337, 8.613], [8.333, 4.874, 12.992], [7.644, 7.036, 10.576], [0.58, 7.472, 11.778], [0.823, 3.657, 5.383], [6.505, 8.036, 9.922], [6.056, 1.104, 9.745], [7.45, 0.626, 11.987], [9.796, 1.382, 11.452], [2.238, 2.516, 11.039], [3.788, 9.513, 7.926], [1.086, 4.467, 7.834], [6.609, 2.054, 5.273], [2.963, 7.455, 5.955], [5.194, 7.237, 9.452], [4.731, 3.863, 5.648], [6.994, 5.722, 12.719], [4.626, 5.731, 9.427], [4.02, 1.155, 5.119], [4.201, 4.67, 11.477], [9.525, 5.912, 13.208], [6.072, 9.247, 10.848], [8.201, 5.135, 6.955], [9.337, 1.757, 5.525], [6.716, 5.608, 6.386], [0.945, 3.259, 11.704], [8.079, 3.522, 6.982], [2.84, 0.066, 7.157], [6.01, 0.874, 8.148], [5.47, 4.69, 10.411], [5.057, 2.26, 5.806], [9.622, 5.495, 6.184], [9.945, 2.948, 11.137], [8.981, 0.168, 12.1], [3.342, 8.028, 7.432], [1.396, 0.926, 5.078], [5.08, 5.308, 6.373], [2.58, 9.958, 10.804], [0.439, 6.662, 13.152], [7.493, 1.018, 7.469], [2.341, 0.954, 11.343], [4.55, 5.111, 12.997], [1.676, 6.366, 5.972], [3.316, 5.632, 10.446], [6.096, 0.322, 11.17], [9.992, 3.105, 9.518], [4.261, 6.503, 5.575], [3.565, 9.779, 9.532], [8.786, 3.839, 11.808], [0.707, 5.04, 6.322], [0.007, 8.47, 10.681], [0.707, 1.94, 7.35], [3.534, 3.22, 11.684], [5.08, 1.998, 7.419], [9.389, 0.015, 13.659], [9.152, 4.684, 22.383], [5.552, 0.02, 20.212], [0.484, 4.858, 18.372], [3.9, 2.097, 23.489], [7.4, 2.098, 23.491], [2.119, 5.003, 20.313], [5.649, 6.046, 23.864], [7.376, 5.01, 16.271], [2.827, 0.278, 17.826], [5.802, 7.423, 20.124], [4.162, 2.574, 18.826], [0.295, 6.905, 16.323], [0.396, 8.82, 22.107], [9.153, 3.242, 23.913], [3.9, 8.82, 22.104], [0.365, 7.589, 18.238], [8.629, 3.179, 16.742], [3.904, 6.098, 21.905], [9.204, 10.085, 20.171], [8.997, 7.483, 19.67], [7.394, 8.818, 22.106], [9.145, 9.932, 22.39], [7.398, 6.1, 21.905], [9.146, 0.798, 23.863], [2.143, 10.114, 20.276], [0.47, 6.268, 19.82], [5.648, 9.936, 22.393], [7.405, 3.57, 22.097], [2.149, 3.239, 23.907], [0.468, 0.987, 19.754], [5.717, 4.846, 20.233], [2.348, 3.7, 18.671], [9.223, 4.949, 20.273], [0.4, 6.1, 21.904], [5.653, 4.686, 22.382], [5.649, 0.801, 23.87], [0.397, 7.343, 23.493], [7.471, 9.652, 18.325], [3.899, 7.344, 23.493], [6.058, 6.047, 15.122], [9.144, 8.488, 23.918], [9.183, 2.072, 19.843], [9.346, 3.612, 18.591], [2.267, 7.481, 19.678], [7.338, 6.249, 19.785], [0.398, 2.096, 23.487], [2.148, 6.044, 23.86], [3.902, 3.568, 22.095], [2.148, 0.797, 23.86], [0.396, 0.849, 21.904], [0.602, 2.282, 18.104], [7.417, 0.732, 19.789], [7.395, 7.344, 23.494], [1.591, 10.176, 14.948], [8.922, 2.168, 15.126], [2.148, 9.931, 22.388], [1.691, 1.342, 16.341], [4.064, 6.503, 19.806], [3.93, 5.094, 18.396], [5.784, 3.796, 16.73], [7.55, 4.747, 18.366], [9.518, 8.735, 16.466], [3.906, 0.849, 21.906], [2.148, 8.487, 23.916], [3.696, 0.845, 19.737], [6.728, 2.267, 18.871], [7.396, 0.85, 21.907], [0.4, 3.569, 22.093], [5.645, 8.491, 23.922], [2.152, 4.683, 22.382], [9.149, 6.046, 23.862], [5.651, 3.244, 23.908], [0.426, 9.991, 18.343], [10.132, 0.785, 16.05], [3.227, 1.689, 14.859], [4.234, 8.349, 18.359], [6.804, 6.909, 17.662], [5.606, 3.726, 18.49], [10.341, 9.712, 15.063], [1.661, 5.565, 15.934], [8.087, 3.995, 14.353], [9.142, 5.918, 16.274], [1.672, 5.665, 13.267], [2.129, 8.861, 18.249], [5.065, 7.645, 13.298], [4.846, 9.995, 14.739], [2.141, 8.235, 16.631], [2.508, 3.192, 16.696], [5.167, 1.483, 14.184], [2.214, 4.094, 14.721], [5.927, 8.64, 17.266], [4.934, 0.751, 12.193], [0.575, 2.836, 14.882], [3.39, 8.702, 14.057], [7.182, 1.259, 14.998], [9.39, 8.902, 18.494]]}, "structure_after_r2SCAN": {"cell_angstrom": [10.5, 10.5, 29.0], "elements": "O O Si O O O O O O Si Si O Si Si Si O O O Si O O O Si O O O Si Si O O Si O O O Si O Si O O Si O O O O O Si O Si O Si Si O O Si Si Si O O O O O Si O O O O Si Si O O O O Hf O O Hf Hf O O Hf O O O Hf O O O O O O O O O Hf O O O Hf Hf O O Hf O Hf O O Hf O Hf O Hf O O O Hf O Hf Hf O O O O O Hf Hf O Hf Hf Hf Hf O O O O O O Hf O O O O Hf O O O O O O O Ti Ti O O O O Ti O O O O Po Po Po O O Po O Ti", "tags": "011110111000001011111011111000010110111000100010011000110110111011010101211221211111222112112222112221111222212121111222221121121111112211222222111111111111111111111111", "positions_angstrom": [[4.499, 5.243, 7.902], [2.084, 2.633, 9.453], [5.84, 5.911, 13.596], [9.409, 9.023, 11.5], [0.531, 7.473, 14.228], [5.368, 9.921, 7.732], [2.427, 1.781, 20.045], [1.229, 9.289, 10.303], [10.007, 7.616, 9.36], [0.792, 3.009, 8.553], [7.914, 2.068, 6.278], [8.447, 5.785, 8.412], [2.76, 0.124, 5.538], [0.438, 2.083, 5.768], [8.486, 7.158, 9.204], [2.792, 8.955, 5.124], [3.187, 8.97, 12.101], [7.448, 8.316, 8.654], [8.435, 4.57, 12.96], [7.631, 6.995, 10.601], [0.723, 7.095, 11.624], [0.823, 3.657, 5.383], [6.474, 7.981, 9.963], [6.11, 1.056, 9.756], [7.562, 0.416, 11.992], [9.817, 1.1, 11.13], [2.212, 2.385, 11.045], [3.788, 9.513, 7.926], [1.086, 4.467, 7.834], [6.609, 2.054, 5.273], [2.963, 7.455, 5.955], [5.178, 7.156, 9.514], [4.731, 3.863, 5.648], [7.14, 5.487, 12.721], [4.624, 5.648, 9.454], [4.02, 1.155, 5.119], [4.217, 4.535, 11.493], [9.708, 5.522, 13.062], [6.022, 9.196, 10.872], [8.201, 5.135, 6.955], [9.337, 1.757, 5.525], [6.716, 5.608, 6.386], [0.867, 3.016, 11.719], [8.079, 3.522, 6.982], [2.84, 0.066, 7.157], [6.01, 0.874, 8.148], [5.461, 4.556, 10.389], [5.057, 2.26, 5.806], [9.622, 5.495, 6.184], [9.913, 2.706, 11.047], [9.107, -0.003, 12.059], [3.342, 8.028, 7.432], [1.396, 0.926, 5.078], [5.08, 5.308, 6.373], [2.645, 9.83, 10.834], [0.603, 6.321, 13.028], [7.493, 1.018, 7.469], [2.39, 0.83, 11.346], [4.692, 4.862, 13.014], [1.676, 6.366, 5.972], [3.338, 5.548, 10.505], [6.172, 0.269, 11.183], [9.972, 3.095, 9.476], [4.261, 6.503, 5.575], [3.587, 9.731, 9.529], [8.711, 3.471, 11.784], [0.707, 5.04, 6.322], [0.105, 8.249, 10.718], [0.707, 1.94, 7.35], [3.474, 3.127, 11.702], [5.08, 1.998, 7.419], [9.613, 0.058, 13.601], [9.471, 4.265, 22.314], [5.865, -0.381, 20.113], [0.773, 4.423, 18.331], [4.22, 1.678, 23.419], [7.72, 1.679, 23.421], [2.442, 4.612, 20.242], [5.969, 5.627, 23.794], [7.637, 4.717, 16.245], [3.099, -0.088, 17.743], [6.109, 7.035, 19.992], [4.48, 2.159, 18.738], [0.548, 6.611, 16.174], [0.716, 8.401, 22.038], [9.472, 2.822, 23.843], [4.219, 8.4, 22.035], [0.648, 7.188, 18.122], [8.917, 2.873, 16.693], [4.224, 5.679, 21.836], [9.529, 9.655, 20.095], [9.318, 7.067, 19.607], [7.714, 8.399, 22.036], [9.464, 9.513, 22.321], [7.718, 5.68, 21.836], [9.465, 0.379, 23.793], [2.464, 9.696, 20.19], [0.763, 5.855, 19.734], [5.967, 9.517, 22.324], [7.724, 3.15, 22.027], [2.469, 2.82, 23.837], [0.783, 0.565, 19.702], [6.024, 4.445, 20.163], [2.661, 3.307, 18.625], [9.524, 4.536, 20.209], [0.72, 5.681, 21.834], [5.972, 4.267, 22.312], [5.968, 0.382, 23.8], [0.716, 6.924, 23.424], [7.78, 9.25, 18.265], [4.218, 6.925, 23.424], [6.248, 5.772, 15.137], [9.464, 8.068, 23.848], [9.494, 1.64, 19.804], [9.626, 3.191, 18.553], [2.537, 7.067, 19.573], [7.647, 5.847, 19.734], [0.718, 1.677, 23.418], [2.467, 5.625, 23.79], [4.222, 3.149, 22.026], [2.468, 0.378, 23.791], [0.716, 0.43, 21.834], [0.88, 1.855, 18.062], [7.735, 0.329, 19.724], [7.714, 6.924, 23.425], [1.713, 9.846, 14.92], [9.11, 1.862, 15.062], [2.467, 9.512, 22.319], [1.902, 0.978, 16.331], [4.35, 6.102, 19.741], [4.235, 4.696, 18.337], [6.083, 3.426, 16.665], [7.846, 4.367, 18.316], [9.767, 8.408, 16.382], [4.225, 0.43, 21.836], [2.467, 8.068, 23.846], [4.006, 0.444, 19.668], [7.076, 1.89, 18.82], [7.715, 0.43, 21.837], [0.72, 3.15, 22.024], [5.965, 8.071, 23.853], [2.471, 4.264, 22.312], [9.468, 5.627, 23.792], [5.97, 2.824, 23.839], [0.728, 9.589, 18.259], [10.279, 0.456, 16.054], [3.36, 1.332, 14.815], [4.501, 7.931, 18.287], [7.165, 6.537, 17.587], [5.92, 3.322, 18.431], [10.461, 9.472, 14.999], [1.929, 5.26, 15.88], [8.218, 3.696, 14.325], [9.431, 5.578, 16.127], [1.846, 5.346, 13.214], [2.414, 8.455, 18.157], [5.185, 7.371, 13.33], [5.046, 9.707, 14.687], [2.439, 7.902, 16.5], [2.713, 2.856, 16.638], [5.36, 1.222, 14.293], [2.358, 3.741, 14.686], [6.224, 8.236, 17.27], [5.079, 0.789, 12.241], [0.715, 2.536, 14.834], [3.552, 8.472, 14.021], [7.363, 0.932, 15.027], [9.686, 8.504, 18.444]]}, "run_times": ["melt and quench of 2 cells with the learned potential PET-MAD, 64 runs (168 atoms): 2,137 to 4,847 s each on 4 vCPUs (AMD EPYC, Intel Xeon).", "r²SCAN relaxation, 127 runs (168 atoms): 443 to 2,405 s each on 16 vCPUs (AMD EPYC, Intel Xeon).", "HSE06 single point, 4 runs (168 atoms): 873 to 1,854 s each on 16 vCPUs (AMD EPYC, Intel Xeon)."]}